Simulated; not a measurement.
{"formula": "Sc6Ga5Al", "space_group": "Immm", "property": "electric field gradients and quadrupole couplings", "method": {"name": "r²SCAN", "program": "dft", "known_error": "In our tests on 74 crystals, 83 quadrupole couplings of various elements lay typically 10% from the measured ones, and within 25% four times in five, though small ones can be far off."}, "notes": ["The gradients are for atoms at rest. Vzz is the tensor's principal value of largest size. A coupling is the size of eQVzz/h, for the isotope's tabulated quadrupole moment Q (Stone, IAEA, INDC(NDS)-0833, 2021). A site's number counts its element's sites in the structure's order."], "caution": "Some of these results are doubtful; see the notes after them.", "values": {"sites": {"Sc1": {"Vzz_1e21_V_per_m2": -0.2, "asymmetry": 0.48, "isotope": "45Sc", "quadrupole_coupling_size_MHz": 1.08, "highest_NQR_line_MHz": 0.226}, "Sc2": {"Vzz_1e21_V_per_m2": 0.11, "asymmetry": 0.41, "isotope": "45Sc", "quadrupole_coupling_size_MHz": 0.611, "highest_NQR_line_MHz": 0.129}, "Ga1": {"Vzz_1e21_V_per_m2": -0.81, "asymmetry": 0.23, "isotope": "69Ga", "quadrupole_coupling_size_MHz": 3.36, "highest_NQR_line_MHz": 1.69}, "Ga2": {"Vzz_1e21_V_per_m2": 0.23, "asymmetry": 0.12, "isotope": "69Ga", "quadrupole_coupling_size_MHz": 0.95, "highest_NQR_line_MHz": 0.476}, "Ga3": {"Vzz_1e21_V_per_m2": 0.37, "asymmetry": 0.15, "isotope": "69Ga", "quadrupole_coupling_size_MHz": 1.53, "highest_NQR_line_MHz": 0.768}, "Al": {"Vzz_1e21_V_per_m2": -0.18, "asymmetry": 0.03, "Vzz_axis": "along b", "isotope": "27Al", "quadrupole_coupling_size_MHz": 0.629, "highest_NQR_line_MHz": 0.189}}}, "structure": {"cell": {"a": 4.725, "b": 6.703, "c": 14.186}, "sites": [["Sc", "4g", 0, 0.2444, 0], ["Sc", "8l", 0, 0.2526, 0.3312], ["Ga", "2b", 0, 0.5, 0.5], ["Ga", "4i", 0, 0, 0.1672], ["Ga", "4j", 0.5, 0, 0.3382], ["Al", "2c", 0.5, 0.5, 0]], "relaxed_in": "r²SCAN", "starting_structure": "a calculated one from the Alexandria database"}, "ground_state": {"method": "r²SCAN", "program": "dft", "energy_above_hull_meV_per_atom": 58, "magnetic_order": "none"}, "notes_on_the_results": {"notes": ["At Al, a coarser mesh of k-points changes the gradient by 12%.", "By Löwdin's projections, Al's p orbital along the axis of Vzz holds 0.82 electrons, and the two across it 0.80 each on average. These counts move charge from anions to cations, so they compare only between sites with like neighbours, and to about 0.03 electron. In our tests an imbalance of under 0.2 electron followed the gradient poorly.", "At Sc1, Sc2, Ga1, Ga2 and Ga3, a coarser mesh of k-points may change the gradient by up to a quarter, or by 0.04 × 10²¹ V/m² where it is small."]}, "run_times": {"this_property": ["r²SCAN single point with electric field gradients, 2 runs (12 atoms): 10 s (432 k-points) and 18 s (960 k-points) on 16 vCPUs (AMD EPYC).", "r²SCAN single point (12 atoms, 432 k-points): 16 s on 16 vCPUs (AMD EPYC).", "Together these used 12 vCPU-minutes."]}}